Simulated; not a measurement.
{"material": "amorphous SiO₂/largely crystalline HfO₂ with an oxide layer of 75% P and 25% Sr", "family": "dipole layers between amorphous silica and largely crystalline hafnia", "design": {"dopant": "Sr", "codopant": "P", "share": 75}, "added_cations_1e14_per_cm2": {"P": 5.44, "Sr": 1.81}, "method": "Learned potentials made this structure. NEP89 quenched the two films, and PET-MAD relaxed them, and then, with every mass set to 25 u, melted the middle of the stack at 5000 K, held it at 3200 K for 4.5 ps, cooled it to 1400 K in 9 ps and then to 100 K, and relaxed it. r²SCAN at 500 eV (PAW, Γ point, dipole correction) then relaxed it for up to 12 steps, towards 0.12 eV/Å. Atoms tagged 0 stayed where the potentials put them, and those tagged 2 moved as one body. The undoped stacks' and crystalline oxides' values were calculated beforehand in the DFT code, with the same PAW files. A threshold shift is the vacuum step of a blank, which is the same stack with a layer of HfO₂, less this stack's. In trials with P alone, no chain of bonds joined the silica to the hafnia in 3 of 16 cells. The shift of such a cell is that of two separate faces with the oxide between them, and not of a bonded gate stack.", "check_against_measurements": "This method missed its check: for six elements, differences between mean shifts were 0.32 V off, where 0.25 was allowed and predicting no change gives 0.44. That supports a large change's direction, and not its size. The other quantities are unchecked. No measured shift was compared for P. Measured with Sr alone, in other stacks: the most negative of five caps of unknown dose (Kirsch et al., Applied Physics Letters, 2008), whose shifts were 0.25 to 0.6 V in size (Sivasubramani et al., VLSI Symposium 2007).", "limits": "There is no silicon channel, gate metal or fixed charge, and the layer was put at the interface by hand. The potentials have no explicit long-range electrostatics. PET-MAD's energies favour large dipoles more than r²SCAN's do, so it probably exaggerates differences between layers. The slab's free faces can set its gap. The melt's height is fixed by an assumed volume for each oxide, which the added thickness mostly repeats.", "note": "This is one small glass. Its step scatters from glass to glass by 0.6 to 1.2 V, depending on the layer, so only the mean of many is a prediction. A state's shares are as the DFT code divides it among the atoms, and another division would give other shares.", "zero_of_the_shifts": "The blank only adds HfO₂ to HfO₂, which should shift nothing, yet its vacuum step lies 0.26 ± 0.05 V from that of the stack with no layer, for an unknown cause. So the zero of these shifts is unsure by about that much, and those from the blank were mostly more negative than the measured ones.", "threshold_shift_of_all_cells_V": {"mean": -0.526, "standard_error": 0.096, "cells": 126, "mean_from_the_stack_with_no_layer": -0.262}, "r2SCAN": {"vacuum_step_hafnia_less_silica_eV": -1.291, "slab_gap_eV": 4.044, "highest_filled_state_shares": {"Si": 0.04, "O": 0.94, "Hf": 0.0, "Sr": 0.02, "P": 0.0}, "lowest_empty_state_shares": {"Si": 0.0, "O": 0.4, "Hf": 0.6, "Sr": 0.0, "P": 0.0}, "threshold_shift_V": 0.33, "largest_force_left_eV_per_angstrom": 0.16, "dopants": {"P": {"effective_coordination_number": 3.8, "oxygen_bond_angstrom": 1.535, "share_of_its_oxygens_on_Si": 0.05, "share_of_its_oxygens_on_Hf": 0.45}, "Sr": {"effective_coordination_number": 4.94, "oxygen_bond_angstrom": 2.535, "share_of_its_oxygens_on_Si": 0.18, "share_of_its_oxygens_on_Hf": 0.36}}, "Si_O_Si_bridges": 47, "oxygens_on_one_Si": 2, "O_O_bonds": 0}, "structure_from_the_learned_potentials": {"cell_angstrom": [10.5, 10.5, 30.0], "elements": "Si O Si O O Si Si O Si O O O O Si O Si O O O O Si O Si O O Si Si Si O O O O Si O O Si O O O Si O O O Si O Si O O O O O O O Si Si O O O O O O O Si Si Si O Si O O Si O O Hf Hf Hf Hf Hf O O O Hf Hf O Hf Hf O O O O O O Hf O O O O O O Hf Hf O Hf O O O O O O Hf O O O Hf O Hf O Hf Hf O O O O O Hf O Hf O O O O O Hf Hf O Hf Hf O O O O O O O O O O Sr O O P O O P P O O P O O O Sr O O O O P O P O", "tags": "1111001010010000000001011110000101010010101000101011001100011111111100112221222221112211211212121111121211121212221211212212121212211221211121221111111111111111111111111", "positions_angstrom": [[6.965, 4.746, 9.052], [4.812, 2.588, 11.898], [1.118, 0.922, 11.065], [9.684, 7.776, 12.257], [0.617, 8.298, 5.714], [5.634, 7.336, 8.394], [5.179, 4.148, 11.462], [6.863, 6.361, 8.844], [8.743, 8.736, 13.219], [8.092, 10.269, 7.79], [0.619, 5.64, 5.85], [5.118, 8.062, 9.742], [3.835, 1.949, 5.224], [0.667, 4.243, 6.68], [4.625, 6.351, 7.568], [8.202, 0.136, 6.196], [4.425, 3.103, 7.465], [7.179, 9.641, 5.384], [0.771, 4.534, 8.278], [8.822, 2.155, 8.424], [4.677, 1.736, 8.304], [5.588, 4.264, 9.858], [8.435, 2.931, 7.058], [2.899, 9.297, 9.282], [6.562, 4.597, 12.275], [2.773, 6.22, 11.466], [3.951, 1.356, 11.227], [1.352, 7.004, 6.31], [7.817, 1.752, 6.073], [5.42, 7.312, 5.222], [9.778, 3.491, 6.358], [0.859, 9.805, 10.73], [3.579, 0.453, 5.867], [10.316, 1.546, 11.724], [2.006, 3.444, 6.247], [3.925, 8.871, 10.485], [9.753, 10.49, 5.715], [1.272, 7.04, 7.943], [3.282, 7.773, 11.503], [5.799, 8.831, 5.788], [4.421, 10.265, 11.234], [2.869, 7.014, 5.761], [2.452, 1.352, 11.893], [7.788, 0.97, 8.839], [6.238, 1.427, 8.628], [0.658, 9.84, 6.212], [8.118, 4.34, 10.126], [2.009, 0.063, 5.657], [10.373, 6.296, 10.133], [0.725, 9.852, 7.821], [8.087, 0.623, 10.37], [9.646, 8.911, 14.604], [3.978, 0.544, 7.445], [3.627, 3.347, 6.069], [10.277, 6.35, 11.774], [1.416, 1.209, 9.467], [5.976, 8.555, 7.382], [4.214, 4.76, 5.47], [7.401, 4.099, 7.58], [1.337, 6.099, 12.266], [7.432, 7.978, 13.63], [3.917, 1.833, 9.697], [8.073, 4.148, 11.743], [1.061, 5.912, 9.09], [8.748, 1.109, 11.773], [3.969, 5.167, 11.896], [1.48, 10.075, 9.204], [9.249, 5.143, 12.303], [4.566, 9.791, 5.306], [4.319, 6.324, 5.966], [8.586, 10.297, 12.704], [2.439, 5.796, 9.925], [6.912, 4.373, 23.246], [9.499, 2.62, 24.344], [4.249, 9.622, 24.337], [2.484, 4.164, 19.186], [9.502, 9.62, 24.342], [8.352, 0.874, 24.77], [5.503, 6.121, 22.762], [2.781, 6.122, 22.957], [1.665, 4.373, 23.248], [5.503, 6.134, 20.623], [4.14, 0.781, 20.871], [10.444, 2.617, 20.594], [9.498, 6.119, 24.344], [5.543, 4.376, 24.721], [10.292, 3.868, 15.491], [1.354, 4.249, 21.038], [0.293, 7.875, 24.71], [3.781, 2.567, 19.171], [2.895, 7.753, 14.68], [1.666, 7.874, 23.241], [8.258, 7.679, 17.125], [8.351, 4.373, 24.772], [4.147, 4.592, 20.474], [0.292, 4.368, 24.718], [9.406, 4.567, 20.398], [1.367, 0.891, 21.117], [2.732, 7.925, 19.353], [2.666, 0.864, 19.485], [4.173, 7.911, 20.76], [6.914, 7.868, 23.242], [3.478, 4.796, 17.443], [2.778, 2.625, 22.961], [9.211, 9.713, 19.129], [1.306, 2.376, 19.064], [7.178, 6.142, 19.367], [0.254, 2.615, 22.762], [5.211, 2.691, 20.612], [8.033, 6.119, 22.951], [6.683, 7.917, 21.124], [5.5, 2.631, 22.761], [6.916, 0.873, 23.243], [2.778, 9.624, 22.949], [0.054, 9.628, 20.664], [5.542, 0.874, 24.71], [7.935, 0.837, 19.494], [5.35, 9.618, 20.667], [8.352, 7.866, 24.77], [6.595, 2.562, 19.162], [8.028, 2.625, 22.956], [3.102, 7.877, 24.768], [6.745, 9.581, 19.218], [4.249, 2.624, 24.347], [1.415, 7.92, 21.106], [1.663, 0.873, 23.243], [9.394, 7.815, 20.927], [3.102, 0.871, 24.768], [1.886, 6.129, 19.44], [0.251, 9.624, 22.757], [5.543, 7.873, 24.714], [8.021, 8.006, 19.448], [7.832, 4.18, 19.127], [3.102, 4.376, 24.778], [4.251, 6.124, 24.347], [0.212, 6.17, 20.639], [5.501, 9.619, 22.754], [6.658, 0.865, 21.106], [4.627, 6.614, 18.685], [6.624, 4.33, 21.068], [0.258, 6.118, 22.764], [9.343, 0.888, 20.976], [0.292, 0.868, 24.716], [8.025, 9.62, 22.96], [10.011, 7.038, 18.651], [3.044, 0.69, 17.296], [7.063, 6.357, 15.173], [9.087, 2.471, 19.025], [8.127, 2.57, 12.183], [9.758, 7.432, 17.195], [0.114, 8.647, 16.802], [4.626, 6.724, 16.191], [4.705, 5.689, 17.432], [10.37, 9.805, 15.633], [9.567, 0.395, 16.278], [5.63, 0.609, 17.23], [3.438, 7.892, 16.017], [2.607, 7.755, 17.275], [0.751, 4.438, 17.733], [10.219, 6.272, 16.235], [1.044, 1.921, 16.315], [8.738, 4.67, 17.336], [6.016, 4.992, 17.241], [4.329, 9.216, 16.234], [1.212, 10.276, 15.188], [4.364, 10.384, 17.326], [1.555, 9.611, 19.253], [10.155, 4.692, 16.721], [4.134, 9.664, 18.769]]}, "structure_after_r2SCAN": {"cell_angstrom": [10.5, 10.5, 30.0], "elements": "Si O Si O O Si Si O Si O O O O Si O Si O O O O Si O Si O O Si Si Si O O O O Si O O Si O O O Si O O O Si O Si O O O O O O O Si Si O O O O O O O Si Si Si O Si O O Si O O Hf Hf Hf Hf Hf O O O Hf Hf O Hf Hf O O O O O O Hf O O O O O O Hf Hf O Hf O O O O O O Hf O O O Hf O Hf O Hf Hf O O O O O Hf O Hf O O O O O Hf Hf O Hf Hf O O O O O O O O O O Sr O O P O O P P O O P O O O Sr O O O O P O P O", "tags": "1111001010010000000001011110000101010010101000101011001100011111111100112221222221112211211212121111121211121212221211212212121212211221211121221111111111111111111111111", "positions_angstrom": [[6.987, 4.751, 9.045], [4.87, 2.579, 11.905], [1.164, 0.958, 11.02], [9.772, 7.793, 12.167], [0.617, 8.298, 5.714], [5.634, 7.336, 8.394], [5.222, 4.14, 11.455], [6.863, 6.361, 8.844], [8.933, 8.789, 13.197], [8.092, 10.269, 7.79], [0.619, 5.64, 5.85], [5.136, 8.06, 9.745], [3.835, 1.949, 5.224], [0.667, 4.243, 6.68], [4.625, 6.351, 7.568], [8.202, 0.136, 6.196], [4.425, 3.103, 7.465], [7.179, 9.641, 5.384], [0.771, 4.534, 8.278], [8.822, 2.155, 8.424], [4.677, 1.736, 8.304], [5.635, 4.235, 9.856], [8.435, 2.931, 7.058], [2.92, 9.291, 9.259], [6.612, 4.598, 12.248], [2.811, 6.209, 11.459], [3.992, 1.361, 11.222], [1.352, 7.004, 6.31], [7.817, 1.752, 6.073], [5.42, 7.312, 5.222], [9.778, 3.491, 6.358], [0.89, 9.844, 10.711], [3.579, 0.453, 5.867], [10.358, 1.611, 11.636], [2.006, 3.444, 6.247], [3.936, 8.869, 10.474], [9.753, 10.49, 5.715], [1.272, 7.04, 7.943], [3.269, 7.771, 11.462], [5.799, 8.831, 5.788], [4.435, 10.267, 11.215], [2.869, 7.014, 5.761], [2.485, 1.39, 11.864], [7.788, 0.97, 8.839], [6.238, 1.427, 8.628], [0.658, 9.84, 6.212], [8.169, 4.367, 10.102], [2.009, 0.063, 5.657], [10.394, 6.254, 10.116], [0.725, 9.852, 7.821], [8.096, 0.633, 10.371], [10.043, 8.976, 14.406], [3.978, 0.544, 7.445], [3.627, 3.347, 6.069], [10.332, 6.351, 11.74], [1.478, 1.223, 9.423], [5.976, 8.555, 7.382], [4.214, 4.76, 5.47], [7.401, 4.099, 7.58], [1.371, 6.063, 12.254], [7.703, 7.998, 13.738], [3.94, 1.857, 9.702], [8.11, 4.154, 11.705], [1.093, 5.901, 9.08], [8.806, 1.134, 11.743], [4.005, 5.147, 11.858], [1.513, 10.085, 9.183], [9.254, 5.178, 12.334], [4.566, 9.791, 5.306], [4.319, 6.324, 5.966], [8.697, 10.338, 12.689], [2.465, 5.786, 9.917], [7.923, 4.065, 22.722], [10.51, 2.312, 23.82], [5.26, 9.314, 23.813], [3.492, 3.85, 18.677], [10.512, 9.312, 23.818], [9.363, 0.565, 24.246], [6.514, 5.813, 22.237], [3.792, 5.814, 22.433], [2.676, 4.065, 22.724], [6.491, 5.83, 20.097], [5.151, 0.45, 20.328], [11.461, 2.312, 20.079], [10.509, 5.811, 23.82], [6.554, 4.068, 24.196], [11.206, 3.611, 14.945], [2.369, 3.926, 20.526], [1.303, 7.567, 24.186], [4.79, 2.252, 18.658], [3.674, 7.358, 14.203], [2.676, 7.565, 22.716], [9.231, 7.363, 16.682], [9.362, 4.065, 24.248], [5.167, 4.274, 19.949], [1.303, 4.06, 24.194], [10.419, 4.279, 19.89], [2.383, 0.599, 20.591], [3.727, 7.607, 18.842], [3.665, 0.558, 18.952], [5.187, 7.606, 20.235], [7.925, 7.56, 22.718], [4.442, 4.464, 16.92], [3.789, 2.317, 22.436], [10.216, 9.375, 18.644], [2.308, 2.083, 18.532], [8.152, 5.831, 18.848], [1.265, 2.307, 22.238], [6.238, 2.36, 20.078], [9.044, 5.811, 22.426], [7.69, 7.618, 20.598], [6.51, 2.323, 22.237], [7.926, 0.565, 22.718], [3.789, 9.316, 22.425], [1.063, 9.31, 20.15], [6.552, 0.566, 24.185], [8.977, 0.527, 18.937], [6.364, 9.312, 20.127], [9.363, 7.558, 24.246], [7.598, 2.251, 18.612], [9.038, 2.316, 22.432], [4.113, 7.568, 24.243], [7.744, 9.283, 18.671], [5.26, 2.316, 23.823], [2.427, 7.611, 20.59], [2.674, 0.564, 22.719], [10.398, 7.486, 20.412], [4.113, 0.563, 24.244], [2.897, 5.803, 18.947], [1.262, 9.316, 22.232], [6.554, 7.565, 24.189], [9.012, 7.696, 18.938], [8.837, 3.874, 18.637], [4.112, 4.068, 24.253], [5.261, 5.815, 23.822], [1.214, 5.866, 20.127], [6.512, 9.31, 22.23], [7.68, 0.564, 20.564], [5.586, 6.302, 18.158], [7.637, 4.008, 20.541], [1.268, 5.81, 22.239], [10.363, 0.578, 20.438], [1.303, 0.56, 24.192], [9.036, 9.312, 22.436], [11.07, 6.767, 18.13], [3.964, 0.368, 16.766], [8.005, 5.988, 14.774], [10.096, 2.197, 18.537], [8.177, 2.591, 12.167], [10.738, 7.158, 16.693], [1.018, 8.404, 16.24], [5.515, 6.413, 15.665], [5.641, 5.389, 16.898], [11.057, 9.694, 15.308], [10.485, 0.247, 16.215], [6.54, 0.256, 16.577], [4.298, 7.538, 15.498], [3.506, 7.405, 16.784], [1.722, 4.149, 17.171], [11.181, 6.013, 15.708], [2.035, 1.722, 15.814], [9.711, 4.409, 16.832], [6.96, 4.716, 16.69], [5.141, 8.89, 15.651], [1.784, 10.15, 14.592], [5.278, 10.046, 16.743], [2.556, 9.299, 18.749], [11.11, 4.427, 16.183], [5.118, 9.332, 18.2]]}, "run_times": ["melt and quench of 2 cells with the learned potential PET-MAD, 64 runs (169 atoms): 3,320 to 8,867 s each on 4 vCPUs (AMD EPYC).", "r²SCAN relaxation, 127 runs (169 atoms): 142 to 1,340 s each on 16 vCPUs (AMD EPYC, Intel Xeon).", "HSE06 single point, 4 runs (169 atoms): 420 to 1,516 s each on 16 vCPUs (AMD EPYC, Intel Xeon)."]}